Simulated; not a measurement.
{"formula": "ZnIn12Bi3", "space_group": "P4/mmm", "property": "electric field gradients and quadrupole couplings", "method": {"name": "r²SCAN", "program": "dft", "known_error": "In our tests on 74 crystals, 83 quadrupole couplings of various elements lay typically 10% from the measured ones, and within 25% four times in five, though small ones can be far off."}, "notes": ["The gradients are for atoms at rest. Vzz is the tensor's principal value of largest size. A coupling is the size of eQVzz/h, for the isotope's tabulated quadrupole moment Q (Stone, IAEA, INDC(NDS)-0833, 2021, and for Bi arXiv:2503.19488). A site's number counts its element's sites in the structure's order. The gradients are calculated with harder PAW data than usual, which can change the gradients at elements other than Bi by about a tenth.", "Spin–orbit coupling is left out, which can move the gradients at and beside In and Bi. In our tests it moved some heavy elements' by next to nothing, and Bi's in Bi₂Se₃ by over half."], "caution": "Some of these results are doubtful; see the notes after them.", "values": {"sites": {"Zn": {"Vzz_1e21_V_per_m2": null}, "In1": {"Vzz_1e21_V_per_m2": -2.29, "asymmetry": 0.0, "isotope": "115In", "quadrupole_coupling_size_MHz": 42.8, "highest_NQR_line_MHz": 7.14}, "In2": {"Vzz_1e21_V_per_m2": -2.37, "asymmetry": 0.0, "isotope": "115In", "quadrupole_coupling_size_MHz": 44.2, "highest_NQR_line_MHz": 7.36}, "In3": {"Vzz_1e21_V_per_m2": -3.14, "asymmetry": 0.0, "isotope": "115In", "quadrupole_coupling_size_MHz": 58.6, "highest_NQR_line_MHz": 9.77}, "In4": {"Vzz_1e21_V_per_m2": null}, "In5": {"Vzz_1e21_V_per_m2": -1.77, "asymmetry": 0.39, "isotope": "115In", "quadrupole_coupling_size_MHz": 33.1, "highest_NQR_line_MHz": 5.44}, "Bi1": {"Vzz_1e21_V_per_m2": -6.34, "asymmetry": 0.0, "Vzz_axis": "along c", "isotope": "209Bi", "quadrupole_coupling_size_MHz": 64.7, "highest_NQR_line_MHz": 10.8}, "Bi2": {"Vzz_1e21_V_per_m2": -6.46, "asymmetry": 0.0, "Vzz_axis": "along c", "isotope": "209Bi", "quadrupole_coupling_size_MHz": 65.9, "highest_NQR_line_MHz": 11.0}}}, "structure": {"cell": {"a": 5.01, "c": 17.385}, "sites": [["Zn", "1a", 0, 0, 0], ["In", "1c", 0.5, 0.5, 0], ["In", "1d", 0.5, 0.5, 0.5], ["In", "2h", 0.5, 0.5, 0.2468], ["In", "4i", 0, 0.5, 0.1105], ["In", "4i", 0, 0.5, 0.3707], ["Bi", "1b", 0, 0, 0.5], ["Bi", "2g", 0, 0, 0.2335]], "relaxed_in": "r²SCAN", "starting_structure": "a calculated one from the Alexandria database"}, "ground_state": {"method": "r²SCAN", "program": "dft", "energy_above_hull_meV_per_atom": 90, "magnetic_order": "none"}, "notes_on_the_results": {"notes": ["In 10²¹ V/m², Vzz comes out as +0.54 (asymmetry 0.00) at Zn and −1.18 (asymmetry 0.30) at In4. That isn't given as a value, since it changes much with the k-points.", "At Bi2, a coarser mesh of k-points changes the gradient by 14%.", "By Löwdin's projections, Bi1's p orbital along the axis of Vzz holds 1.03 electrons, and the two across it 1.00 each on average; Bi2's p orbital along the axis of Vzz holds 1.02 electrons, and the two across it 1.00 each on average. These counts move charge from anions to cations, so they compare only between sites with like neighbours, and to about 0.03 electron. In our tests an imbalance of under 0.2 electron followed the gradient poorly.", "At In1, In2, In3 and In5, a coarser mesh of k-points may change the gradient by up to a quarter, or by 0.04 × 10²¹ V/m² where it is small."]}, "run_times": {"this_property": ["r²SCAN single point with electric field gradients (16 atoms, 486 k-points, 800 eV cutoff): 32 s on 16 vCPUs (AMD EPYC).", "r²SCAN single point with electric field gradients (16 atoms, 196 k-points, 800 eV cutoff): 1.9 min on 4 vCPUs (AMD EPYC).", "r²SCAN single point (16 atoms, 196 k-points): 42 s on 4 vCPUs (AMD EPYC).", "Together these used 19 vCPU-minutes."]}}